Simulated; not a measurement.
{"conductor": "Ag (fcc)", "boundary": "Σ83 (119)[1-10] symmetric tilt boundary", "disorientation_deg": 17.9, "series": ["The resistance of grain boundaries in Ag (fcc): symmetric tilt about [1-10]", "The resistance of the Σ83 (119)[1-10] symmetric tilt boundary in cubic conductors"], "method": "Landauer transmission at zero bias between two semi-infinite perfect crystals, from plane-wave PAW DFT in our DFT code, in r²SCAN, PBEsol and LAK (the meta-GGA of Lebeda, Aschebrock and Kümmel), all on one structure. The junction's potential comes from a slab of 122 atoms, with about 15 Å or more of each crystal, k-points that span 38 Å or more, a Gaussian smearing of 0.1 eV and no search for lower electronic states. Each crystal's potential comes from a bulk run of its own. The plane waves fade out smoothly around 420 eV in r²SCAN, 330 eV in PBEsol and 570 eV in LAK. The conductance per area, G, is averaged over the electrons' energies at 300 K, with the atoms at rest, and is summed over 1,707 inequivalent k-points in r²SCAN, which the program refined. With G₁ and G₂ the perfect crystals' ballistic conductances, the specific resistance is 1/G − (1/G₁ + 1/G₂)/2, a formula that takes the arriving electrons' directions to be randomised. 1 fΩ m² is 10⁻¹⁵ Ω m². In r²SCAN, PBEsol and LAK we left out the program's second self-consistent run, at 300 K and on refined k-points.", "structure_found_by": "The clean boundary is flat, ordered and at 0 K. 9,276 trials on interatomic potentials, ranked by the learned potential PET-MAD, proposed its forms. r²SCAN relaxed the best in a periodic bicrystal, whose boundaries are about 14 Å apart, and this is the lowest that ended soundly, or the simplest that ties with it. It was then set between two perfect crystals at r²SCAN's lattice, which were held at the offset of that bicrystal's grains, and r²SCAN relaxed the 25 Å between them again, in a slab with about 7 Å or more of each.", "tests": "On 15 ordered grain boundaries in 11 conductors, 25 Å of each crystal in the slab changed the resistance by at most 0.5%. Relaxing a region about 10 Å thicker around each of those boundaries changed its resistance by at most 2%. As a second code, SIESTA with TBtrans repeated 200 of our smaller ordered boundaries in PBEsol, on the same structures and by the same formula. Of those, 95 had a guest, and 183 were drawn at random. It gave no result on 2 more. Our DFT code's whole resistance differed from SIESTA's by a median 1.3%, and by at most 20%.", "lab_check": "This method missed its lab check. As a share of what measured polycrystals show for each boundary crossed, which is itself uncertain by up to twofold, the median resistance of clean coincidence boundaries was about 90% in Al, 20% in Cu and 20% in Ni. Against less certain measurements it was about 50% in Au and 80% in Mo. Aluminium's coherent twin resisted 9 times as much as in its one measurement, in each of two programs. Earlier studies by this method missed too, as real boundaries in bulk metals resisted more than the calculated ones.", "doubts": ["Some of these results are doubtful; see the notes after them."], "results": {"r²SCAN": {"specific_resistance_fOhm_m2": 0.0964, "conductance_per_fOhm_m2": 0.797, "perfect_crystal's_ballistic_conductance_per_fOhm_m2": 0.863, "percent_of_channels_reflected": 7.69, "program's_estimate_of_the_k_sum's_error_in_the_conductance_percent": 0.2}, "PBEsol": {"specific_resistance_fOhm_m2": 0.104, "conductance_per_fOhm_m2": 0.7893, "perfect_crystal's_ballistic_conductance_per_fOhm_m2": 0.86, "percent_of_channels_reflected": 8.23, "program's_estimate_of_the_k_sum's_error_in_the_conductance_percent": 0.2}, "LAK": {"specific_resistance_fOhm_m2": 0.0919, "conductance_per_fOhm_m2": 0.7988, "perfect_crystal's_ballistic_conductance_per_fOhm_m2": 0.862, "percent_of_channels_reflected": 7.34, "program's_estimate_of_the_k_sum's_error_in_the_conductance_percent": 0.2}}, "range_across_methods_as_percent_of_their_mean": 12.7, "resistivity_that_one_such_boundary_across_a_line_every_10_nm_would_add_uOhm_cm": {"r²SCAN": 0.964, "PBEsol": 1.04, "LAK": 0.919}, "copper_calculated_likewise": {"boundary": "Σ83 (119)[1-10] symmetric tilt boundary", "specific_resistance_fOhm_m2": {"r²SCAN": 0.109, "PBEsol": 0.11, "LAK": 0.112}, "this_boundary's_over_that": {"r²SCAN": 0.88, "PBEsol": 0.95, "LAK": 0.82}}, "the_boundary": {"about": "In r²SCAN, for the clean boundary in the periodic bicrystal. A bond joins atoms within 3.5 Å. An atom is disturbed if its neighbours lie, as a root mean square, over a tenth of the shortest bond from their places in either grain. The grains are distorted even in their middles, so the bicrystal's two boundaries interact. ", "lattice_constants_A": [4.105, 4.105, 4.105], "energy_J_m2": 0.424, "excess_volume_A3_per_A2": 0.24, "repeat's_area_A2": 38.4, "the_boundary's_plane_is": "a mirror", "disturbed_atoms_per_nm2": 52.1, "net_bonds_missing_per_nm2": 5.2, "shortest_distances_A": {"bicrystal": {"Ag–Ag": 2.76}, "bulk": {"Ag–Ag": 2.9}}}, "its_electrons": {"method": "r²SCAN", "percent_reflected_at_0.15_eV_below_the_Fermi_level_at_it_and_0.15_eV_above": [6.8, 7.7, 9.0], "least_and_most_Bader_charge_e": {"between_the_crystals": {"Ag": [-0.02, 0.03]}, "in_the_lower_crystal": {"Ag": 0.0}}}, "structure": {"repeat_in_the_plane_A": [[2.9027, 0.0, 0.0], [1.4514, 13.2225, 0.0]], "lower_crystal": {"fills_the_heights_below_A": 1.02, "vectors_A": [[-2.9027, 0.0, 0.0], [1.4514, -13.2225, 0.0], [0.0, 2.8675, 0.4506]], "atoms_A": [["Ag", 2.177, 5.177, 6.653]]}, "atoms_between_A": [["Ag", 3.628, 10.447, 1.254], ["Ag", 2.177, 0.094, 1.708], ["Ag", 2.177, 2.941, 2.149], ["Ag", 2.177, 5.798, 2.587], ["Ag", 2.177, 8.682, 3.033], ["Ag", 2.177, 11.586, 3.506], ["Ag", 0.726, 1.214, 3.99], ["Ag", 0.726, 4.039, 4.412], ["Ag", 3.628, 6.901, 4.814], ["Ag", 3.628, 9.825, 5.25], ["Ag", 3.628, 12.709, 5.794], ["Ag", 2.177, 2.322, 6.302], ["Ag", 2.177, 5.136, 6.652], ["Ag", 2.177, 8.053, 6.989], ["Ag", 2.177, 10.919, 7.502], ["Ag", 0.726, 0.584, 8.112], ["Ag", 0.726, 3.443, 8.627], ["Ag", 0.726, 6.358, 8.792], ["Ag", 3.628, 9.098, 9.236], ["Ag", 3.628, 11.931, 9.765], ["Ag", 2.177, 1.641, 10.443], ["Ag", 2.177, 4.932, 10.715], ["Ag", 2.177, 9.995, 11.474], ["Ag", 3.628, 7.29, 11.56], ["Ag", 2.177, 12.852, 12.015], ["Ag", 0.726, 3.259, 12.362], ["Ag", 2.177, 5.522, 13.756], ["Ag", 2.177, 8.394, 13.756], ["Ag", 3.628, 11.031, 13.756], ["Ag", 2.177, 1.274, 13.756], ["Ag", 0.726, 3.259, 15.15], ["Ag", 2.177, 12.852, 15.497], ["Ag", 3.628, 7.29, 15.953], ["Ag", 2.177, 9.995, 16.039], ["Ag", 2.177, 4.932, 16.797], ["Ag", 2.177, 1.641, 17.069], ["Ag", 3.628, 11.931, 17.747], ["Ag", 3.628, 9.098, 18.276], ["Ag", 0.726, 6.358, 18.721], ["Ag", 0.726, 3.443, 18.886], ["Ag", 0.726, 0.584, 19.4], ["Ag", 2.177, 10.919, 20.01], ["Ag", 2.177, 8.053, 20.524], ["Ag", 2.177, 5.136, 20.86], ["Ag", 2.177, 2.322, 21.211], ["Ag", 3.628, 12.709, 21.719], ["Ag", 3.628, 9.825, 22.262], ["Ag", 3.628, 6.901, 22.699], ["Ag", 0.726, 4.039, 23.1], ["Ag", 0.726, 1.214, 23.523], ["Ag", 2.177, 11.586, 24.007], ["Ag", 2.177, 8.682, 24.479], ["Ag", 2.177, 5.798, 24.926], ["Ag", 2.177, 2.941, 25.364], ["Ag", 2.177, 0.094, 25.805], ["Ag", 3.628, 10.447, 26.258]], "upper_crystal": {"fills_the_heights_above_A": 26.492, "vectors_A": [[2.9027, 0.0, 0.0], [-1.4514, 13.2225, 0.0], [0.0, -2.8675, 0.4506]], "atoms_A": [["Ag", 2.177, 8.045, 20.409]]}}, "notes_on_the_results": {"doubts": ["Its disturbed atoms lie in separate layers, or spread over more than 9 Å, so it may include a fault beside the named boundary, and its values are those of the whole.", "Few or none of the search's random starts led straight to this form, so a lower one may well exist."]}, "run_times": ["r²SCAN relaxation between two leads, in our DFT code (88 atoms): 148 s on 32 vCPUs (Intel Xeon).", "r²SCAN transmission in our DFT code (122 atoms): 144 s on one H100.", "PBEsol transmission in our DFT code (122 atoms): 107 s on one H100.", "LAK transmission in our DFT code (122 atoms): 225 s on one H100."]}